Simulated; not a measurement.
{"formula": "Au2AgSn", "space_group": "Pmmn", "property": "electric field gradients and quadrupole couplings", "method": {"name": "r²SCAN", "program": "dft", "known_error": "These runs use's own PAW data, which differ from the ground state's."}, "notes": ["The gradients are for atoms at rest. Vzz is the tensor's principal value of largest size. A coupling is the size of eQVzz/h, for the isotope's tabulated quadrupole moment Q (Stone, IAEA, INDC(NDS)-0833, 2021).", "Spin–orbit coupling is left out, which can move the gradients at and beside Au and Sn. In our tests it moved some heavy elements' by next to nothing, and Bi's in Bi₂Se₃ by over half."], "caution": "Some of these results are doubtful; see the notes after them.", "structure": {"origin_choice": 2, "cell": {"a": 4.912, "b": 6.004, "c": 5.164}, "sites": [["Au", "4e", 0.25, 0.0006, 0.1892], ["Ag", "2a", 0.25, 0.25, 0.6993], ["Sn", "2b", 0.25, 0.75, 0.6871]], "relaxed_in": "r²SCAN", "starting_structure": "a calculated one from the Alexandria database"}, "values": {"sites": {"Au": {"Vzz_1e21_V_per_m2": -7.02, "asymmetry": 0.39, "Vzz_axis": "towards a neighbouring Au", "isotope": "197Au", "quadrupole_coupling_size_MHz": 92.8, "highest_NQR_line_MHz": 47.6}, "Ag": {"Vzz_1e21_V_per_m2": -0.6, "asymmetry": 0.4}, "Sn": {"Vzz_1e21_V_per_m2": -5.45, "asymmetry": 0.47}}}, "ground_state": {"method": "r²SCAN", "program": "dft", "energy_above_hull_meV_per_atom": 62, "magnetic_order": "none"}, "notes_on_the_results": {"notes": ["By Löwdin's projections in the DFT code, Au's d orbitals hold 9.73 electrons, and dxy + dx²−y² − (dxz + dyz)/2 − dz² is −0.01, with z along the axis of Vzz. These counts move charge from anions to cations, so they compare only between sites with like neighbours, and to about 0.03 electron. A positive imbalance makes Vzz more positive, but uneven p orbitals, which aren't counted, often outweigh it.", "The gradient at Au is less sure than the known error says. Those of linear gold(I) were 11 to 38% too small, and those of square-planar gold(III) up to 1.9 mm/s off, most of all where the measured one is near zero.", "At Ag and Sn, a coarser mesh of k-points may change the gradient by up to a quarter, or by 0.04 × 10²¹ V/m² where it is small."]}, "run_times": {"this_property": ["r²SCAN single point with electric field gradients (8 atoms, 2,640 k-points): 2.4 min on 4 vCPUs (Intel Xeon).", "r²SCAN single point with electric field gradients on a coarser k-mesh as a check (8 atoms, 1,260 k-points): 34 s on 4 vCPUs (Intel Xeon).", "r²SCAN single point (8 atoms, 588 k-points): 25 s on 4 vCPUs (AMD EPYC).", "Together these used 13 vCPU-minutes."]}}